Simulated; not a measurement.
{"material": "amorphous Ta₆₉Zr₂₅Hf₆ oxide", "family": "optical oxide films and glasses", "design": {"base": "Ta", "second": "Hf", "second_percent": 6, "third": "Zr", "third_percent": 25, "fourth": null, "fourth_percent": 0}, "nominal_atomic_percent": {"Hf": 1.79, "O": 70.1, "Ta": 20.63, "Zr": 7.47}, "method": "The learned potential PET-MAD-S 1.6 cooled 6 melts of about 97 atoms (starting temperature 4100 to 4400 K) at 90 to 97 K/ps, with its pressure corrected to DFT's, to 45% of their starting temperature, and then to 300 K in a few ps. r²SCAN+rVV10 then relaxed each glass's atoms and volume at 0 K. Springs kept the hot anions from pairing. So fast a quench leaves more disorder than a real glass has, and the composition may really crystallise or unmix. VASP then calculated the cells in r²SCAN+rVV10 at one k-point, without spin. A cell counts as relaxed if no force is over 0.15 eV/Å. A learned potential proposes how the ions follow a strain or a field, and directions in which it slides are pinned. That can leave one cell's modulus a fifth too high. The moduli are Voigt's averages, an upper bound. Neighbours are counted within 1.32 times the cation's usual distance to its three nearest anions, and their means are over the cations. The mean bond length averages each kind of bond's median. The formation energy is from the elements' crystals and molecules, whose runs had their own cutoff and k-meshes, with no correction. The electrons' responses are plain r²SCAN's. The spectrum is of independent electrons on a finer mesh, with the empty bands raised by HSE06's shift. Tauc's line is fitted where α is 30,000 to 200,000 per cm, and no gap is given where it ends well below the cells' lowest transitions. The index is at 633 nm, from ε∞ in a finite field, with that spectrum's dispersion.", "check_against_measurements": {"summary": "Against measurements on dense films and bulk glasses of oxides and oxynitrides, this method's mean error, and its root-mean-square error in a change, were: density 1% low and 5% (45 cases); Young's modulus 18% low and 21% (29 cases); index 1% high and 3% (34 cases); dielectric constant κ 3% low and 37% (76 cases); Tauc gap 13% low and 23% (31 cases, and 1 with no value). Over amorphous materials of all sorts, they were 1% high and 2% for 50 bond lengths, and 1% high and 13% for 53 coordination numbers. No formation energy or thermal conductivity was compared.", "properties": {"density": {"bar": "met", "least_change_taken_as_resolved": "12%"}, "Young's modulus": {"bar": "missed, with an error in a change of 21% (23% among films), against a bar of 11% and 64% for predicting no change", "least_change_taken_as_resolved": "26%"}, "refractive index": {"bar": "missed, with an error in a change of 4.1% among films, against a bar of 3.5% and 19% for predicting no change", "least_change_taken_as_resolved": "7%"}, "dielectric constant κ": {"bar": "missed, with an error in a change of 37% (45% among films), against a bar of 15% and 90% for predicting no change", "least_change_taken_as_resolved": "57%"}, "Tauc gap": {"bar": "missed, with an error in a change of 23%, against a bar of 9% and 39% for predicting no change", "least_change_taken_as_resolved": "26%"}, "mean bond length": {"bar": "missed, with an error in a change of 2.7% among films, against a bar of 2% and 22% for predicting no change", "least_change_taken_as_resolved": "4%"}, "mean coordination number": {"bar": "missed, with an error in a change of 13% (15% among films), against a bar of 10% and 69% for predicting no change", "least_change_taken_as_resolved": "17%"}}}, "density_g_per_cm3": {"mean": 7.277, "standard_error": 0.08, "cells": 6}, "youngs_modulus_gpa": {"mean": 105.821, "standard_error": 7.963, "cells": 6}, "refractive_index": {"mean": 2.143, "standard_error": 0.013, "cells": 4}, "static_dielectric_constant": {"mean": 21.001, "standard_error": 0.684, "cells": 4}, "tauc_gap_ev": {"mean": 4.686, "standard_error": 0.028, "cells": 4}, "mean_coordination": {"mean": 5.914, "standard_error": 0.046, "cells": 6}, "mean_bond_length_angstrom": {"mean": 2.014, "standard_error": 0.003, "cells": 6}, "formation_energy_ev_per_atom": {"mean": -3.198, "standard_error": 0.004, "cells": 6}, "reuss_lower_bound_on_youngs_modulus_gpa": 94.622, "neighbours": {"Hf": {"O": {"number": 6.455, "median_distance_angstrom": 2.119}}, "O": {"Hf": {"number": 0.174, "median_distance_angstrom": 2.119}, "Ta": {"number": 1.684, "median_distance_angstrom": 1.96}, "Zr": {"number": 0.664, "median_distance_angstrom": 2.124}}, "Ta": {"O": {"number": 5.725, "median_distance_angstrom": 1.96}}, "Zr": {"O": {"number": 6.302, "median_distance_angstrom": 2.124}}}, "spectrum": {"note": "Near and below the gap it includes the defect states that so fast a quench leaves.", "photon_energy_ev": [3.7, 4.2, 4.7, 5.2, 5.7, 6.2, 6.7, 7.2, 7.7], "epsilon_2": [0.0, 0.0, 0.059, 0.658, 2.411, 4.365, 5.486, 5.796, 5.473]}, "notes_on_the_results": {"remarks": ["HSE06's highest filled and lowest empty levels at Γ, which may be a defect's, lie 4.57, 4.76, 4.72, 4.65 eV apart in the cells. It puts the six levels on each side of the gap 1.07 eV further apart, on average, than r²SCAN does.", "Tauc's line is fitted to the cells' mean r²SCAN spectrum of independent electrons, raised by that much, where α is 30,000 to 200,000 cm⁻¹. α first reaches 10,000 cm⁻¹ at 4.85 eV and 100,000 cm⁻¹ at 5.35 eV.", "The cells' own indices are 2.155, 2.107, 2.141, 2.166, and those cells' mean density is 7.361 g/cm³."]}, "run_times": ["melt and quench on the learned potential PET-MAD-S 1.6 (with VASP's single points, to correct its pressure), 6 runs (97 atoms): 4,691 to 10,591 s each on 4 vCPUs (AMD EPYC, Intel Xeon).", "r²SCAN+rVV10 relaxation in VASP, 6 runs (97 atoms): 458 to 2,404 s each on 16 vCPUs (AMD EPYC, Intel Xeon).", "r²SCAN response to a field in VASP, 4 runs (97 atoms): 1,718 to 2,591 s each on 16 vCPUs (AMD EPYC, Intel Xeon).", "r²SCAN+rVV10 force constants in VASP, 4 runs (97 atoms): 584 to 822 s each on 16 vCPUs (AMD EPYC, Intel Xeon).", "r²SCAN+rVV10 elastic constants in VASP, 6 runs (97 atoms): 789 to 1,713 s each on 16 vCPUs (AMD EPYC, Intel Xeon).", "HSE06 levels in VASP, 4 runs (97 atoms): 255 to 357 s each on 16 vCPUs (AMD EPYC, Intel Xeon).", "r²SCAN optical spectrum in VASP, 4 runs (97 atoms): 573 to 1,403 s each on 16 vCPUs (AMD EPYC, Intel Xeon)."]}